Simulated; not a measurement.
{"material": "amorphous B₁O₀.₉₁N₀.₃₉ on 4H-SiC", "family": "amorphous insulators on GaN and silicon carbide", "design": {"channel": "4H-SiC", "host": "B", "guest": null, "share": 0.4, "nitrogen": 0.3}, "what": "band alignment of amorphous B₁O₀.₉₁N₀.₃₉ on 4H-SiC(0001)", "method": "The line-up is the mean of 10 stacks in r²SCAN, and the insulator's edges are the median of 6 vibrating cells in dielectric-dependent PBE0. All were quenched with the learned potential PET-MAD. The channel's edges are HSE06's, with spin–orbit coupling. The code is our DFT code, but for the channel's lattice and spin–orbit shift and the permittivity, which are VASP's. The interfaces are abrupt, with no interlayer. A stack has a gap if r²SCAN gives it over 0.3 eV at its one k-point. The others are averaged in, and the barriers are unsound if they are the majority. The optical permittivity is from r²SCAN in VASP.", "check_against_measurements": {"summary": "Barriers for holes were compared with 18 photoemission values from three groups, mostly of simple oxides on GaN. A change of insulator within one group's values was 0.63 eV off, against 1.03 eV for predicting no change, but among the metal oxides alone it was hardly better than predicting no change. Barriers for electrons failed the same check (1.6 eV off, no better than no change), and oxynitrides, the interface's own dipole and the other properties are unchecked.", "properties": {"barrier for holes": {"bar": "missed, with an error in a change of 0.63 eV, where 0.5 was allowed and predicting no change gives 1.03", "least_change_taken_as_resolved": "0.65 eV"}}, "failed": {"barrier for electrons": "an error in a change of 1.63 eV, against a bar of 0.50 and 1.60 for predicting no change"}}, "known_limit": "Against 12 measured cases on GaN and SiC, ten of this method's conduction edges were within about 0.8 eV, as often high as low. MgO's was about 3 eV too low, and that of an oxide of Al and Ti 1.5 eV too high. So a change in the barrier for electrons between insulators was no better than predicting none.", "caveats": ["By our own rule, a cell is partly crystallised if its cations' strongest Bragg peak is over half a perfect crystal's. Glassy ones have 0.15 to 0.4 of it, and some lie between.", "The hybrid's gaps of these glasses can miss those of real films by about 2 eV either way. Silica's is 9.9 eV against a measured 8.9 (Afanas'ev and Stesmans, 2000), and MgO's barriers on GaN are 2.3 eV for holes and 0.1 for electrons, against a measured 1.2 and 2.8 (Supardan and colleagues, 2019)."], "percent_of_stacks_with_a_gap": 90.0, "channel_gap_ev": 3.137, "values": {"electron_barrier_ev": 3.73, "hole_barrier_ev": 1.243, "insulator_gap_ev": 8.11, "density_g_cm3": 1.68, "optical_permittivity": 2.305}, "standard_errors_of_sampling": {"electron_barrier_ev": 0.225, "hole_barrier_ev": 0.205, "insulator_gap_ev": 0.256, "density_g_cm3": 0.027, "optical_permittivity": 0.025}, "partly_crystallised_but_counted_with_the_rest": {"stacks": "0 of 10", "cells_of_the_glass": "0 of 6"}, "definitions": "The barrier for holes is the channel's valence edge less the insulator's, and that for electrons is the insulator's conduction edge less the channel's. By our own rule, the glass's valence edge passes over one filled level for every 20 anions, which in oxides usually puts it 0.2 to 0.7 eV under the highest, and with nitrogen can put it further. Its conduction edge passes over up to as many empty levels that are spread over fewer than ten atoms.", "run_times": ["r²SCAN and HSE06 on the channel's crystal in our DFT code (8 atoms): 8 s on 16 vCPUs (Intel Xeon).", "melt, quench and vibrations of the glass with PET-MAD, 6 runs (136 atoms): 3,403 to 3,578 s each on 4 vCPUs (AMD EPYC).", "r²SCAN relaxation of the glass in our DFT code, 6 runs (136 atoms): 225 to 454 s each on 16 vCPUs (AMD EPYC).", "levels of the glass in our DFT code, once with HSE06 and twice with dielectric-dependent PBE0, 6 runs (136 atoms): 219 to 426 s each on 16 vCPUs (AMD EPYC, Intel Xeon).", "melt and quench of the insulator on the channel with PET-MAD, 10 runs (312 atoms): 802 to 2,754 s each on 16 vCPUs (AMD EPYC, Intel Xeon).", "r²SCAN relaxation of the stack in our DFT code, 10 runs (408 atoms): 180 to 572 s each on 16 vCPUs (Intel Xeon)."]}